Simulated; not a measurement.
{"formula": "Ba2InAlO5", "space_group": "Imma", "property": "spin–orbit splittings at the band edges", "method": {"name": "r²SCAN with spin–orbit coupling", "program": "dft", "known_error": "In our tests on 11 semiconductors with no atom heavier than tellurium, r²SCAN's split-off energies were typically 5% under the measured ones (in Carrier and Wei, arXiv:cond-mat/0403409), while its gaps are usually too narrow, and its spin splittings have had only one test against measurement (Sakano et al., arXiv:1205.3005)."}, "notes": ["The bands, and so the gap, were made self-consistent with spin–orbit coupling, with no atom moved.", "The crystal has an inversion, which with time reversal keeps every level twofold, so no band's spins are split.", "Coordinates of k are in the reciprocal axes of the conventional cell.", "The remaining notes are on the crystal's structure and ground state.", "The gap of an oxide of Zn, Cd, In or tetravalent Sn in r²SCAN is often half the real one."], "caution": "The crystal's structure or ground state is in some doubt; see the notes after the results.", "structure": {"cell": {"a": 5.86, "b": 15.33, "c": 6.135}, "sites": [["Ba", "8h", 0, 0.1199, 0.5138], ["In", "4a", 0, 0, 0], ["Al", "4e", 0, 0.25, 0.0803], ["O", "4c", 0.25, 0.25, 0.25], ["O", "8g", 0.25, 0.0098, 0.25], ["O", "8h", 0, 0.1504, 0.9407]], "relaxed_in": "r²SCAN", "starting_structure": "a guess, made by putting other elements into another crystal's structure, and relaxing or resizing it with learned potentials"}, "values": {"r²SCAN_gap_without_the_coupling_eV": 2.44, "r²SCAN_gap_with_the_coupling_eV": 2.44, "valence_top_at": "zone-boundary point k = (0, 1, 0)", "conduction_bottom_at": "Γ", "valence_spin_splitting_meV": 0, "valence_spin_splitting_coefficient_α_eV_Å": 0, "conduction_spin_splitting_meV": 0, "conduction_spin_splitting_coefficient_α_eV_Å": 0}, "ground_state": {"method": "r²SCAN", "program": "dft", "energy_above_hull_meV_per_atom": 0, "magnetic_order": "none"}, "notes_on_the_results": {"notes": ["Without the coupling, neither edge is a threefold level that lies clear of the other bands, so no split-off energy is given.", "The remaining notes are on the crystal's structure and ground state.", "Learned potentials relaxed some other structures of this formula and put them higher, and DFT didn't calculate them, so one may still be lower."]}, "run_times": {"this_property": ["r²SCAN+SOC single point with band energies (18 atoms, 32 k-points, with a search for the band edges over many further k-points): 24 s on 16 vCPUs (AMD EPYC)."]}}